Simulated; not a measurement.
{"formula": "SrPd2Sb", "space_group": "Pna2_1", "property": "electric field gradients and quadrupole couplings", "method": {"name": "r²SCAN", "program": "our DFT code", "known_error": "In our tests on 74 crystals, 83 quadrupole couplings of various elements lay typically 10% from the measured ones, and within 25% four times in five, though small ones can be far off."}, "notes": ["The gradients are for atoms at rest. Vzz is the tensor's principal value of largest size. A coupling is the size of eQVzz/h, for the isotope's tabulated quadrupole moment Q (Stone, IAEA, INDC(NDS)-0833, 2021). A site's number counts its element's sites in the structure's order.", "Spin–orbit coupling is left out, which can move the gradients at and beside Sb. In our tests it moved some heavy elements' by next to nothing, and Bi's in Bi₂Se₃ by over half."], "caution": "Some of these results are doubtful; see the notes after them.", "values": {"sites": {"Sr": {"Vzz_1e21_V_per_m2": 3.65, "asymmetry": 0.53, "isotope": "87Sr", "quadrupole_coupling_size_MHz": 26.9, "highest_NQR_line_MHz": 4.38}, "Pd1": {"Vzz_1e21_V_per_m2": 5.47, "asymmetry": 0.51, "isotope": "105Pd", "quadrupole_coupling_size_MHz": 87.2, "highest_NQR_line_MHz": 25.0}, "Pd2": {"Vzz_1e21_V_per_m2": 9.87, "asymmetry": 0.57, "isotope": "105Pd", "quadrupole_coupling_size_MHz": 157, "highest_NQR_line_MHz": 44.7}, "Sb": {"Vzz_1e21_V_per_m2": 14.1, "asymmetry": 0.42, "Vzz_axis": "at 57° to its shortest bond (to Pd)", "isotope": "121Sb", "quadrupole_coupling_size_MHz": 186, "highest_NQR_line_MHz": 53.9}}}, "structure": {"cell": {"a": 7.734, "b": 6.411, "c": 7.198}, "sites": [["Sr", "4a", -0.0013, 0.1493, 0], ["Pd", "4a", 0.1499, 0.6333, 0.1487], ["Pd", "4a", 0.1775, 0.5301, 0.763], ["Sb", "4a", 0.1405, 0.3491, 0.425]], "relaxed_in": "r²SCAN", "starting_structure": "a guess, made by putting other elements into another crystal's structure, and relaxing or resizing it with learned potentials"}, "ground_state": {"method": "r²SCAN", "program": "our DFT code", "energy_above_hull_meV_per_atom": 0, "magnetic_order": "none"}, "notes_on_the_results": {"notes": ["By Löwdin's projections, Sb's p orbital along the axis of Vzz holds 1.11 electrons, and the two across it 1.24 each on average. These counts move charge from anions to cations, so they compare only between sites with like neighbours, and to about 0.03 electron. In our tests an imbalance of under 0.2 electron followed the gradient poorly.", "The gradient at Pd1 and Pd2 is what is left of large parts that cancel. In our repeats of gradients over 0.3 × 10²¹ V/m² that passed our other checks, our DFT code's and VASP's sizes differed by over a quarter at 3 of 36 sites of Pd and 12 of 55 of Pt.", "At Sr, Pd1 and Pd2, a coarser mesh of k-points may change the gradient by up to a quarter, or by 0.04 × 10²¹ V/m² where it is small.", "The remaining notes are on the crystal's structure and ground state.", "An estimate puts this formula's other structure higher. It rests on a stored DFT result in our DFT code's r²SCAN+rVV10, shifted by a fit to the scale of our DFT code's r²SCAN. Only the shift depends on a structure that a learned potential relaxed."]}, "run_times": {"this_property": ["Our DFT code, r²SCAN single point with electric field gradients, 2 runs (16 atoms): 24 s (504 k-points) and 31 s (240 k-points) on 16 vCPUs.", "Our DFT code, r²SCAN single point (16 atoms, 240 k-points): 42 s on 16 vCPUs (Intel Xeon).", "Together these used 26 vCPU-minutes."]}}